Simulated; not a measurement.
{"formula": "CoNi14As", "space_group": "Amm2", "property": "magnetic ground state among collinear orders", "method": {"name": "r²SCAN", "program": "dft", "known_error": "On metals of V to Ni other than oxides and halides in our tests, it told rightly whether a magnet has a net moment or is an antiferromagnet in 82 of 96, made strong magnets' net moments 14% too large on average, and gave moments to 13 of 22 that have no magnetic order. Its competing phases and elements may have used any of our builds. Put on one zero, their energies agreed within 0.13 meV per atom in nine of ten, but about one magnetic run in fifty ended in another state."}, "notes": ["The moments are spins alone, and a site's is that within a sphere whose radius is about 0.4 of its atom's shortest bond.", "A label such as Ni1 counts that element's sites, in the structure's order.", "Moments that are too large can reverse the polarisation's sign, as they do in iron.", "r²SCAN puts the magnetic metals Cr, Fe and Co too low in energy beside many of their compounds, so one that has been made can seem unstable, most of all where that element is among its competing phases.", "In our tests r²SCAN made most magnetic metals' net moments too large, a few by over half. A weak moment can be several times too large, and even a large one may not be real."], "caution": "Some of these results are doubtful; see the notes after them.", "structure": {"cell": {"a": 8.099, "b": 4.941, "c": 8.578}, "sites": [["Co", "2a", 0, 0, 0], ["Ni", "2b", 0.5, 0, 0.1689], ["Ni", "2b", 0.5, 0, 0.6694], ["Ni", "4c", 0.2524, 0, 0.336], ["Ni", "4c", 0.2521, 0, 0.837], ["Ni", "4d", 0, 0.2489, 0.7521], ["Ni", "4e", 0.5, 0.2494, 0.4192], ["Ni", "8f", 0.2513, 0.2484, 0.0863], ["As", "2a", 0, 0, 0.5016]], "relaxed_in": "r²SCAN", "starting_structure": "a calculated one from the Alexandria database"}, "values": {"magnetic_order": "ferromagnetic", "kind_of_order_is_decided_in_this_method": true, "net_moment_μB_per_formula_unit": 10.84, "magnetisation_T": 0.74, "site_moments_μB": {"Co": 1.76, "Ni1": 0.79, "Ni2": 0.74, "Ni3": 0.69, "Ni4": 0.79, "Ni5": 0.55, "Ni6": 0.81, "Ni7": 0.71}, "spin_polarisation_at_fermi_level_percent": -67, "list_of_orders": [{"order": "parallel spins", "energy_meV_per_magnetic_atom": 0}, {"order": "spins opposed in none of the Ni3–Ni6 pairs at 2.46 Å, none of the Ni1–Ni3 pairs at 2.46 Å, none of the Ni4–Ni7 pairs at 2.47 Å and all of the Co–Ni4 pairs at 2.47 Å", "energy_meV_per_magnetic_atom": 33}, {"order": "spins opposed in none of the Ni3–Ni6 pairs at 2.46 Å, all of the Ni1–Ni3 pairs at 2.46 Å, none of the Ni4–Ni7 pairs at 2.47 Å and none of the Co–Ni4 pairs at 2.47 Å", "energy_meV_per_magnetic_atom": 50}]}, "ground_state": {"method": "r²SCAN", "program": "dft", "energy_above_hull_meV_per_atom": 53}, "notes_on_the_results": {"notes": ["By their coarse meshes of k-points, the list's energies can be several meV off.", "The polarisation is averaged over about 0.1 eV, and is negative since it favours the minority spin.", "This is the lowest state found from 54 collinear starts. The list's distances and energies, per Co or Ni atom, are from rougher runs with fewer k-points, on the structure relaxed from parallel spins. With the two compared states relaxed and with the full k-points, the best other state lies 33 meV per Co or Ni atom higher. The list leaves out further states, from +55 up."]}}